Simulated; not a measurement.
{"material": "amorphous SiO₂/largely crystalline HfO₂ with an oxide layer of Nb, at 10.9×10¹⁴ cations/cm²", "family": "thinner and thicker dipole layers between amorphous silica and largely crystalline hafnia", "design": {"dopant": "Nb", "codopant": null, "share": 50, "cations": 12}, "added_cations_1e14_per_cm2": {"Nb": 10.88}, "method": "Learned potentials made this structure. NEP89 quenched the two films, and PET-MAD relaxed them, and then, with every mass set to 25 u, melted the middle of the stack at 5000 K, held it at 3200 K for 4.5 ps, cooled it to 1400 K in 9 ps and then to 100 K, and relaxed it. r²SCAN at 500 eV (PAW, Γ point, dipole correction) then relaxed it for up to 12 steps, towards 0.12 eV/Å. Atoms tagged 0 stayed where the potentials put them, and those tagged 2 moved as one body. The undoped stacks' and crystalline oxides' values were calculated beforehand in the DFT code, with the same PAW files. A threshold shift is the vacuum step of a blank, which is the same stack with a layer of HfO₂, less this stack's. The blank's layer has as many cations as this one. What HSE06 adds to the blank is taken from a blank with eight. No cell was tested for whether bonds still join the silica to the hafnia.", "check_against_measurements": "At this dose the method failed its check. With La, Al and Y, mean shifts from the blank were 0.37 V off, where predicting no shift gives 0.29, though the three came out in the measured order. From the stack with no layer, which wasn't the check's zero, they were 0.20 V off. The measured values were interpolated or scaled from other doses, and the other elements and quantities are unchecked at this one. No measured shift was compared for Nb.", "limits": "There is no silicon channel, gate metal or fixed charge, and the layer was put at the interface by hand. The potentials have no explicit long-range electrostatics. PET-MAD's energies favour large dipoles more than r²SCAN's do, so it probably exaggerates differences between layers. The slab's free faces can set its gap. The melt's height is fixed by an assumed volume for each oxide, which the added thickness mostly repeats.", "note": "This is one small glass. Its step scatters from glass to glass by 0.6 to 1.2 V, depending on the layer, so only the mean of many is a prediction. A state's shares are as the DFT code divides it among the atoms, and another division would give other shares.", "zero_of_the_shifts": "The blank only adds HfO₂ to HfO₂, which should shift nothing, yet its vacuum step lies 0.41 ± 0.05 V from that of the stack with no layer, for an unknown cause. So the zero of these shifts is unsure by about that much, and those from the blank were mostly more negative than the measured ones.", "threshold_shift_of_all_cells_V": {"mean": -0.447, "standard_error": 0.063, "cells": 127, "mean_from_the_stack_with_no_layer": -0.03}, "r2SCAN": {"vacuum_step_hafnia_less_silica_eV": -1.434, "slab_gap_eV": 3.483, "highest_filled_state_shares": {"Si": 0.0, "O": 0.95, "Hf": 0.04, "Nb": 0.0}, "lowest_empty_state_shares": {"Si": 0.0, "O": 0.32, "Hf": 0.04, "Nb": 0.64}, "threshold_shift_V": 0.086, "largest_force_left_eV_per_angstrom": 0.105, "dopants": {"Nb": {"effective_coordination_number": 4.68, "oxygen_bond_angstrom": 1.915, "share_of_its_oxygens_on_Si": 0.26, "share_of_its_oxygens_on_Hf": 0.49}}, "Si_O_Si_bridges": 42, "oxygens_on_one_Si": 12, "O_O_bonds": 0}, "structure_from_the_learned_potentials": {"cell_angstrom": [10.5, 10.5, 31.0], "elements": "Si O Si Si Si O O O O Si O O Si O O O O O Si O O Si O O Si Si O Si O Si O O O O Si O O Si O Si O O O Si Si O Si Si Si O Si O O O Si O O O O O O O O Si O O O O O Si O O O Hf Hf Hf Hf Hf Hf O Hf O Hf O O O O O Hf Hf O O O O Hf O O O Hf O O O O O Hf O O O O Hf Hf Hf Hf O O O O O O O O Hf O Hf O O O Hf O O O O Hf O O O O Hf O Hf O O Hf O O Nb O O Nb O O Nb O Nb O O O O Nb O O O O O O Nb O O O O O Nb O Nb Nb Nb O O O O Nb O O O Nb O", "tags": "111101100011101111100011001001100010010001111001001111000110010000110111121221211111212122211222211112121211212212112211112112211122112222221222111111111111111111111111111111111111111111", "positions_angstrom": [[7.609, 8.847, 11.786], [8.65, 10.076, 11.768], [4.796, 9.193, 11.569], [0.376, 7.524, 11.182], [8.864, 7.868, 6.175], [1.776, 0.432, 14.299], [10.35, 6.108, 11.724], [5.533, 2.681, 6.513], [7.373, 4.471, 5.873], [2.384, 2.802, 8.728], [6.043, 9.257, 20.17], [9.231, 4.074, 10.221], [4.813, 6.055, 11.431], [10.433, 10.126, 8.404], [3.135, 9.371, 9.133], [8.772, 1.188, 9.639], [9.803, 7.863, 9.974], [3.25, 1.582, 9.428], [8.346, 7.539, 9.28], [9.747, 3.645, 5.224], [7.304, 3.575, 8.317], [9.928, 2.061, 5.604], [4.467, 7.64, 11.144], [6.235, 7.232, 15.195], [4.35, 5.27, 8.633], [6.373, 3.944, 7.023], [1.856, 7.393, 10.521], [0.784, 9.171, 7.392], [3.167, 4.187, 8.513], [9.623, 4.675, 11.708], [0.289, 3.684, 12.225], [6.188, 0.344, 5.494], [8.029, 0.079, 7.339], [1.421, 7.861, 8.077], [1.068, 2.596, 11.33], [2.064, 2.247, 7.265], [4.922, 0.519, 7.847], [3.635, 3.612, 12.599], [10.311, 8.581, 6.254], [8.949, 4.845, 6.006], [3.718, 6.763, 8.712], [8.341, 4.679, 12.699], [6.165, 9.261, 12.414], [8.491, 4.575, 8.881], [4.066, 0.206, 9.178], [1.906, 10.106, 6.708], [2.13, 1.106, 6.132], [9.044, 1.049, 11.244], [5.07, 1.144, 6.346], [5.334, 5.141, 7.364], [2.61, 7.833, 9.16], [9.615, 6.857, 18.069], [5.039, 10.304, 10.405], [7.9, 5.992, 9.394], [7.746, 10.481, 5.734], [3.649, 1.097, 5.548], [9.071, 6.394, 5.5], [5.142, 5.217, 10.059], [6.022, 6.101, 12.466], [9.815, 1.931, 7.233], [0.899, 1.515, 5.133], [3.504, 9.695, 12.419], [9.45, 4.824, 7.562], [9.256, 0.728, 8.172], [8.181, 7.773, 7.66], [7.981, 8.925, 5.294], [0.088, 3.358, 20.411], [8.108, 2.095, 12.076], [8.751, 1.072, 5.016], [5.784, 7.153, 16.765], [7.334, 8.392, 10.222], [1.154, 3.005, 9.745], [1.733, 8.966, 22.06], [7.068, 9.107, 25.554], [3.322, 5.243, 18.355], [8.818, 6.523, 24.455], [5.316, 1.271, 24.453], [3.56, 4.797, 21.91], [5.316, 6.521, 24.457], [5.33, 4.585, 18.872], [7.165, 4.923, 21.727], [3.42, 3.494, 20.172], [8.837, 2.24, 20.566], [2.259, 7.044, 18.542], [1.815, 10.402, 25.924], [1.83, 3.725, 22.162], [0.071, 5.114, 23.976], [1.95, 6.272, 22.297], [0.067, 9.11, 25.555], [1.816, 6.521, 24.46], [0.064, 10.364, 23.971], [1.818, 0.988, 22.345], [3.472, 0.967, 20.411], [3.565, 10.359, 23.969], [0.067, 3.858, 25.557], [7.068, 2.384, 24.165], [1.814, 2.708, 25.981], [5.268, 6.229, 22.368], [8.966, 7.229, 20.054], [2.201, 9.495, 17.632], [8.769, 0.903, 22.31], [8.818, 7.959, 25.982], [7.207, 0.298, 16.827], [5.316, 10.4, 25.926], [7.068, 10.128, 21.824], [0.068, 7.64, 24.165], [1.472, 1.712, 18.635], [4.266, 1.297, 15.877], [8.815, 10.4, 25.93], [3.495, 10.131, 21.891], [8.818, 1.272, 24.455], [3.567, 9.108, 25.553], [10.444, 9.934, 21.866], [1.817, 7.961, 25.984], [5.42, 0.997, 22.091], [8.81, 6.195, 22.257], [7.069, 10.358, 23.97], [3.566, 7.634, 24.168], [5.506, 1.48, 18.446], [8.733, 8.85, 21.574], [6.93, 3.311, 16.956], [5.113, 2.303, 20.384], [0.066, 2.392, 24.162], [1.802, 2.237, 20.706], [0.362, 8.814, 19.911], [7.068, 7.634, 24.166], [8.814, 5.15, 25.927], [1.872, 7.467, 20.559], [7.537, 0.644, 20.058], [3.592, 8.665, 20.435], [5.317, 2.708, 25.979], [3.563, 5.107, 23.973], [0.017, 4.832, 21.884], [3.736, 6.155, 20.338], [7.064, 5.108, 23.971], [3.566, 2.385, 24.166], [5.315, 5.149, 25.929], [3.566, 3.856, 25.557], [8.818, 2.709, 25.983], [1.814, 1.273, 24.451], [9.063, 2.62, 18.544], [5.317, 7.959, 25.98], [7.067, 3.856, 25.555], [1.817, 5.151, 25.936], [3.168, 3.541, 14.158], [5.167, 7.611, 20.966], [2.604, 2.593, 11.869], [6.893, 6.128, 17.446], [7.337, 6.321, 13.906], [2.954, 8.337, 14.906], [8.31, 8.776, 18.808], [6.929, 3.11, 13.27], [9.78, 4.458, 16.784], [6.033, 1.693, 16.607], [6.85, 6.855, 20.517], [3.55, 3.706, 16.931], [1.591, 5.97, 16.327], [0.165, 1.246, 11.47], [0.776, 10.359, 18.578], [8.346, 5.206, 19.748], [8.916, 6.404, 15.006], [6.722, 4.563, 14.472], [5.323, 3.76, 21.914], [0.046, 0.797, 20.408], [0.665, 8.556, 12.439], [2.233, 7.824, 16.64], [5.279, 8.861, 22.402], [5.189, 3.09, 12.477], [4.259, 6.591, 16.981], [6.712, 1.934, 14.636], [1.476, 4.433, 18.548], [2.858, 2.567, 15.716], [7.013, 3.222, 20.198], [7.095, 4.511, 18.414], [10.154, 6.325, 16.442], [2.063, 9.369, 13.574], [3.587, 5.157, 12.088], [5.854, 8.58, 17.545], [0.513, 8.153, 16.047], [1.062, 2.553, 16.224], [6.955, 9.862, 18.535], [0.208, 6.261, 20.478], [9.982, 0.031, 17.49], [8.158, 7.664, 12.735], [0.234, 3.231, 17.882], [8.739, 3.663, 22.088]]}, "structure_after_r2SCAN": {"cell_angstrom": [10.5, 10.5, 31.0], "elements": "Si O Si Si Si O O O O Si O O Si O O O O O Si O O Si O O Si Si O Si O Si O O O O Si O O Si O Si O O O Si Si O Si Si Si O Si O O O Si O O O O O O O O Si O O O O O Si O O O Hf Hf Hf Hf Hf Hf O Hf O Hf O O O O O Hf Hf O O O O Hf O O O Hf O O O O O Hf O O O O Hf Hf Hf Hf O O O O O O O O Hf O Hf O O O Hf O O O O Hf O O O O Hf O Hf O O Hf O O Nb O O Nb O O Nb O Nb O O O O Nb O O O O O O Nb O O O O O Nb O Nb Nb Nb O O O O Nb O O O Nb O", "tags": "111101100011101111100011001001100010010001111001001111000110010000110111121221211111212122211222211112121211212212112211112112211122112222221222111111111111111111111111111111111111111111", "positions_angstrom": [[7.627, 8.816, 11.775], [8.692, 10.02, 11.762], [4.818, 9.146, 11.553], [0.387, 7.472, 11.16], [8.864, 7.868, 6.175], [1.884, 0.33, 14.347], [10.369, 6.05, 11.694], [5.533, 2.681, 6.513], [7.373, 4.471, 5.873], [2.384, 2.802, 8.728], [5.966, 8.659, 19.969], [9.264, 4.035, 10.174], [4.811, 5.99, 11.432], [10.433, 10.126, 8.404], [3.12, 9.372, 9.146], [8.765, 1.164, 9.638], [9.81, 7.835, 9.968], [3.255, 1.577, 9.421], [8.35, 7.522, 9.273], [9.747, 3.645, 5.224], [7.304, 3.575, 8.317], [9.928, 2.061, 5.604], [4.489, 7.584, 11.166], [6.273, 7.048, 15.007], [4.35, 5.27, 8.633], [6.373, 3.944, 7.023], [1.867, 7.346, 10.503], [0.784, 9.171, 7.392], [3.167, 4.187, 8.513], [9.646, 4.614, 11.658], [0.297, 3.621, 12.203], [6.188, 0.344, 5.494], [8.029, 0.079, 7.339], [1.421, 7.861, 8.077], [1.077, 2.546, 11.289], [2.064, 2.247, 7.265], [4.922, 0.519, 7.847], [3.651, 3.52, 12.571], [10.311, 8.581, 6.254], [8.949, 4.845, 6.006], [3.718, 6.763, 8.712], [8.337, 4.609, 12.602], [6.184, 9.232, 12.404], [8.494, 4.565, 8.87], [4.068, 0.201, 9.178], [1.906, 10.106, 6.708], [2.13, 1.106, 6.132], [9.078, 0.991, 11.228], [5.07, 1.144, 6.346], [5.334, 5.141, 7.364], [2.61, 7.829, 9.152], [9.625, 6.521, 17.818], [5.046, 10.268, 10.394], [7.906, 5.976, 9.403], [7.746, 10.481, 5.734], [3.649, 1.097, 5.548], [9.071, 6.394, 5.5], [5.13, 5.18, 10.05], [6.069, 5.982, 12.394], [9.815, 1.931, 7.233], [0.899, 1.515, 5.133], [3.504, 9.634, 12.382], [9.45, 4.824, 7.562], [9.256, 0.728, 8.172], [8.181, 7.773, 7.66], [7.981, 8.925, 5.294], [0.024, 2.784, 20.095], [8.175, 2.045, 12.055], [8.751, 1.072, 5.016], [5.727, 6.779, 16.514], [7.34, 8.376, 10.214], [1.135, 2.987, 9.717], [1.667, 8.317, 21.829], [7.0, 8.432, 25.295], [3.233, 4.766, 17.986], [8.75, 5.848, 24.196], [5.247, 0.596, 24.194], [3.528, 4.137, 21.628], [5.247, 5.845, 24.198], [5.209, 4.293, 18.562], [7.104, 4.319, 21.474], [3.492, 2.79, 20.002], [8.755, 1.641, 20.294], [2.245, 6.605, 18.301], [1.746, 9.727, 25.665], [1.761, 3.091, 21.868], [0.002, 4.439, 23.717], [1.853, 5.599, 22.037], [-0.001, 8.434, 25.296], [1.747, 5.846, 24.201], [-0.005, 9.688, 23.712], [1.729, 0.34, 22.056], [3.434, 0.309, 20.158], [3.496, 9.684, 23.71], [-0.001, 3.182, 25.298], [6.999, 1.709, 23.906], [1.746, 2.033, 25.722], [5.208, 5.575, 22.092], [8.872, 6.718, 19.757], [2.218, 9.005, 17.403], [8.713, 0.274, 22.051], [8.75, 7.283, 25.723], [7.104, -0.256, 16.528], [5.247, 9.724, 25.667], [7.008, 9.468, 21.61], [-0.001, 6.965, 23.906], [1.418, 1.147, 18.372], [4.274, 0.834, 15.613], [8.746, 9.725, 25.671], [3.425, 9.49, 21.641], [8.749, 0.597, 24.196], [3.499, 8.432, 25.294], [10.405, 9.352, 21.59], [1.748, 7.286, 25.724], [5.318, 0.326, 21.925], [8.724, 5.568, 22.02], [7.0, 9.682, 23.71], [3.497, 6.958, 23.909], [5.485, 0.827, 18.209], [8.671, 8.249, 21.311], [6.863, 2.815, 16.863], [5.165, 1.592, 20.227], [-0.002, 1.716, 23.903], [1.8, 1.635, 20.423], [0.321, 8.278, 19.665], [6.999, 6.959, 23.907], [8.745, 4.474, 25.668], [1.799, 6.86, 20.33], [7.259, 0.189, 19.941], [3.535, 8.05, 20.2], [5.248, 2.033, 25.72], [3.494, 4.432, 23.714], [-0.033, 4.25, 21.6], [3.606, 5.548, 20.102], [6.996, 4.433, 23.712], [3.497, 1.709, 23.907], [5.246, 4.474, 25.67], [3.497, 3.181, 25.298], [8.75, 2.033, 25.724], [1.745, 0.598, 24.192], [9.109, 1.845, 18.279], [5.248, 7.284, 25.721], [6.998, 3.18, 25.296], [1.748, 4.476, 25.677], [3.18, 3.309, 14.111], [5.092, 6.991, 20.716], [2.616, 2.548, 11.789], [6.852, 5.788, 17.17], [7.429, 6.169, 13.764], [3.031, 8.125, 14.714], [8.178, 8.398, 18.609], [6.909, 2.978, 13.22], [9.707, 4.056, 16.767], [5.985, 1.198, 16.355], [6.764, 6.23, 20.206], [3.519, 3.086, 16.784], [1.679, 5.437, 16.225], [0.203, 1.179, 11.431], [0.717, 9.8, 18.312], [8.357, 4.684, 19.413], [9.0, 6.051, 14.861], [6.738, 4.378, 14.422], [5.326, 3.095, 21.711], [-0.051, 0.224, 20.134], [0.692, 8.492, 12.423], [2.325, 7.366, 16.424], [5.213, 8.184, 22.187], [5.192, 2.995, 12.384], [4.21, 6.154, 16.587], [6.686, 1.685, 14.478], [1.512, 3.898, 18.469], [2.769, 2.07, 15.466], [6.932, 2.756, 19.854], [6.969, 4.159, 18.156], [10.228, 5.851, 16.278], [2.106, 9.239, 13.548], [3.603, 5.093, 12.125], [5.639, 8.148, 17.385], [0.631, 7.616, 15.741], [1.01, 2.243, 16.074], [6.766, 9.424, 18.296], [0.092, 5.744, 20.248], [10.007, -0.644, 17.132], [8.181, 7.611, 12.699], [0.173, 2.744, 17.775], [8.683, 3.053, 21.782]]}, "run_times": ["melt and quench of 2 cells with the learned potential PET-MAD, 64 runs (186 atoms): 3,165 to 6,610 s each on 4 vCPUs (AMD EPYC, Intel Xeon).", "r²SCAN relaxation, 128 runs (186 atoms): 113 to 1,153 s each on 16 vCPUs (AMD EPYC, Intel Xeon).", "HSE06 single point, 4 runs (186 atoms): 591 to 1,228 s each on 16 vCPUs (AMD EPYC, Intel Xeon)."]}